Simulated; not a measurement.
{"guest": "Mg", "face": "NiSi₂(111)", "about": "Mg in place of Si, from the face inwards. That bears on whether it gathers at the face of a growing film of NiSi2, or is buried in it. The face was cut from the crystal with a = 5.44 Å, with Si outermost.", "method": "Plane-wave PAW DFT in VASP 6.6.1, with its usual datasets at 450 eV. rev-vdW-DF2 made the structures, from the proposals of the learned potential PET-MAD. RPBE, BEEF-vdW and r²SCAN+rVV10 are single points on those, with all lengths scaled to each one's own lattice. The face is an ideal one, in a small cell with no other defect, and energies are electronic unless they say otherwise. The slab is Ni16Si32, 10.9 Å thick with its lowest 16 atoms held, in a cell of 0.51 nm² by 24.5 Å. Its k-mesh is 3×3 for structures and 5×5 for energies, which are extrapolated from a Gaussian smearing of 0.2 eV, and have a dipole correction. The slab's runs have no spin, and each state was tested for a magnet from one start in rev-vdW-DF2. Against rev-vdW-DF2's, lengths are +0.8% in RPBE, +0.3% in BEEF-vdW, -1.0% in r²SCAN+rVV10. The guest is counted from solid Mg, and the atom that it replaces from solid Si, which needn't be in equilibrium with this compound.", "search": "One Si atom was replaced in each of 4 of its planes. At each site, PET-MAD relaxed 32 starts up to 1.5 Å off the site, and DFT the lowest one or two that stayed within 2.4 Å of it and left the other atoms on theirs. Any structure in which whole planes of the film had slid was set aside, even if lower, since these values are for the unfaulted film. The guest may be lower between the atoms, on top of the face, or where a neighbour has filled the site, none of which is sought here, and nor is any barrier.", "known_errors": ["Our check against measurements, mostly quoted ones, had only lone atoms in pure metals, with no halogen and only two on a lattice site. It added the interstitials' zero-point energies. For the deepest H's energy against the enthalpy of solution in the bulk, in 14 cases (H), rev-vdW-DF2 was off by a mean 0.11 eV (24% of their mean size), and by 21% in the changes between them, which met our mark. The first figure is 42% in RPBE, 52% in BEEF-vdW and 23% in r²SCAN+rVV10. For the face's state against the deepest, beside the enthalpy of segregation, in 15 cases (C, S, Si and H), rev-vdW-DF2 was off by a mean 0.29 eV (23% of their mean size), and by 56% in the changes between them, which missed our mark. The first figure is 25% in RPBE, 25% in BEEF-vdW and 30% in r²SCAN+rVV10. Those on a lattice site were off by 0.70 eV (50%) and 0.75 eV (79%), against measurements that we had marked beforehand as weak.", "In random samples, the differences between a case's states and tops moved by a mean 0.01 eV (1% of their mean size) and at most 0.10 eV, in 174 cases, with two more k-points each way in rev-vdW-DF2. Lone atoms' formation energies then moved by a mean 0.01 eV (1% of their mean size) and at most 0.14 eV, in 171 cases. The Bader charges' grid wasn't tested.", "Our DFT code, a second code with its own datasets, differed on the energies between states and tops by a mean 0.02 eV (1% of their mean size) and at most 0.14 eV, in 122 cases, and in r²SCAN+rVV10 by a mean 0.02 eV (1% of their mean size) and at most 0.15 eV, in 122 cases. It didn't repeat the formation energies.", "On lattice sites, a larger slab moved those differences in rev-vdW-DF2 by a mean 0.11 eV (13% of their mean size) and at most 0.53 eV, in 18 cases, and the formation energies by a mean 0.09 eV (5% of their mean size) and at most 0.59 eV, in 20 cases.", "Between the atoms, a larger slab moved those differences in rev-vdW-DF2 by a mean 0.08 eV (4% of their mean size) and at most 0.37 eV, in 9 cases, and the formation energies by a mean 0.05 eV (4% of their mean size) and at most 0.20 eV, in 9 cases.", "With three times the starts, on the same potential, 1 of 119 states and 1 of 15 tops were new or over 0.05 eV lower."], "sites": [{"site_under_the_outermost_atoms_Å": 0.0, "the_guest_lies": "in the site", "formation_energy_eV": {"rev-vdW-DF2": -0.5, "RPBE": -0.32, "BEEF-vdW": -0.42, "r²SCAN+rVV10": -0.47, "range": "0.18 eV, 42% of their mean size", "signs": "agree"}, "energy_over_that_at_4.6_Å_eV": {"rev-vdW-DF2": -0.12, "RPBE": -0.07, "BEEF-vdW": -0.1, "r²SCAN+rVV10": -0.15, "range": "0.08 eV, 73% of their mean size", "signs": "agree"}, "in_rev-vdW-DF2": {"move_off_the_site_Å": 0.42, "height_over_the_clean_face's_outermost_atoms_Å": 0.42, "nearest_neighbours_Å": {"Ni": [2.56, 2.56, 2.56], "Si": [2.86, 2.86, 2.86]}, "bader_charge_e": 1.32, "largest_move_of_a_film_atom_Å": 0.07, "it_and_its_neighbours_Å": "Mg 0.00 0.00 0.42; Ni 1.98 1.14 -0.74; Ni 0.00 -2.28 -0.74; Ni -1.98 1.14 -0.74; Si 1.90 -1.10 -1.40; Si -1.90 -1.10 -1.40; Si 0.00 2.20 -1.40"}}, {"site_under_the_outermost_atoms_Å": 1.4, "the_guest_lies": "in the site", "formation_energy_eV": {"rev-vdW-DF2": 0.22, "RPBE": 0.36, "BEEF-vdW": 0.29, "r²SCAN+rVV10": 0.38, "range": "0.16 eV, 51% of their mean size", "signs": "agree"}, "energy_over_that_at_4.6_Å_eV": {"rev-vdW-DF2": 0.6, "RPBE": 0.61, "BEEF-vdW": 0.61, "r²SCAN+rVV10": 0.71, "range": "0.11 eV, 17% of their mean size", "signs": "agree"}, "in_rev-vdW-DF2": {"move_off_the_site_Å": 0.0, "height_over_the_clean_face's_outermost_atoms_Å": -1.44, "nearest_neighbours_Å": {"Ni": [2.44, 2.44, 2.44, 2.5], "Si": [2.67, 2.67, 2.67, 2.7, 2.7, 2.7]}, "bader_charge_e": 1.49, "largest_move_of_a_film_atom_Å": 0.14, "it_and_its_neighbours_Å": "Mg 0.00 0.00 -1.44; Ni -1.99 -1.15 -0.63; Ni 0.00 2.30 -0.63; Ni 1.99 -1.15 -0.63; Ni 0.00 0.00 -3.94; Si 0.00 -2.24 0.02; Si -1.94 1.12 0.02; Si 1.94 1.12 0.02; Si 1.91 -1.10 -3.00; Si 0.00 2.21 -3.00; Si -1.91 -1.10 -3.00"}}, {"site_under_the_outermost_atoms_Å": 3.0, "the_guest_lies": "in the site", "formation_energy_eV": {"rev-vdW-DF2": -0.45, "RPBE": -0.34, "BEEF-vdW": -0.41, "r²SCAN+rVV10": -0.43, "range": "0.11 eV, 27% of their mean size", "signs": "agree"}, "energy_over_that_at_4.6_Å_eV": {"rev-vdW-DF2": -0.08, "RPBE": -0.09, "BEEF-vdW": -0.09, "r²SCAN+rVV10": -0.1, "range": "0.02 eV, of values near zero", "signs": "agree"}, "in_rev-vdW-DF2": {"move_off_the_site_Å": 0.06, "height_over_the_clean_face's_outermost_atoms_Å": -2.98, "nearest_neighbours_Å": {"Ni": [2.45, 2.47, 2.47, 2.47], "Si": [2.71, 2.71, 2.71, 2.73, 2.73, 2.73]}, "bader_charge_e": 1.5, "largest_move_of_a_film_atom_Å": 0.19, "it_and_its_neighbours_Å": "Mg 0.00 0.00 -2.98; Ni 0.00 0.00 -0.53; Ni 0.00 -2.31 -3.85; Ni -2.00 1.15 -3.85; Ni 2.00 1.15 -3.85; Si 0.00 -2.23 -1.43; Si -1.93 1.11 -1.43; Si 1.93 1.11 -1.43; Si -1.91 -1.11 -4.59; Si 1.91 -1.11 -4.59; Si 0.00 2.21 -4.59"}}, {"site_under_the_outermost_atoms_Å": 4.6, "the_guest_lies": "in the site", "formation_energy_eV": {"rev-vdW-DF2": -0.37, "RPBE": -0.25, "BEEF-vdW": -0.32, "r²SCAN+rVV10": -0.33, "range": "0.12 eV, 38% of their mean size", "signs": "agree"}, "in_rev-vdW-DF2": {"move_off_the_site_Å": 0.03, "height_over_the_clean_face's_outermost_atoms_Å": -4.59, "nearest_neighbours_Å": {"Ni": [2.46, 2.46, 2.46, 2.46], "Si": [2.7, 2.7, 2.7, 2.71, 2.71, 2.71]}, "bader_charge_e": 1.5, "largest_move_of_a_film_atom_Å": 0.15, "it_and_its_neighbours_Å": "Mg 0.00 0.00 -4.59; Ni 2.00 -1.16 -3.75; Ni -2.00 -1.16 -3.75; Ni 0.00 2.31 -3.75; Ni 0.00 0.00 -7.05; Si 0.00 -2.22 -3.04; Si 1.92 1.11 -3.04; Si -1.92 1.11 -3.04; Si 0.00 2.22 -6.15; Si -1.92 -1.11 -6.15; Si 1.92 -1.11 -6.15"}}], "run_times": ["rev-vdW-DF2 single points on a crystal at several volumes in VASP, 3 runs (2 to 3 atoms): 395 to 495 s each on 16 vCPUs (AMD EPYC).", "RPBE single points on a crystal at several volumes in VASP, 3 runs (2 to 3 atoms): 23 to 51 s each on 16 vCPUs (AMD EPYC).", "BEEF-vdW single points on a crystal at several volumes in VASP, 3 runs (2 to 3 atoms): 395 to 449 s each on 16 vCPUs (AMD EPYC).", "r²SCAN+rVV10 single points on a crystal at several volumes in VASP, 3 runs (2 to 3 atoms): 168 to 367 s each on 16 vCPUs (AMD EPYC).", "a search with the learned potential PET-MAD, 5 runs (48 atoms): 30 to 64 s each on 16 vCPUs (AMD EPYC, Intel Xeon).", "rev-vdW-DF2 relaxation of a slab in VASP, with the learned potential PET-MAD choosing the steps, 6 runs (48 atoms): 174 to 453 s each on 16 vCPUs (AMD EPYC, Intel Xeon).", "rev-vdW-DF2 single point on a slab in VASP, with Bader's charges by critic2, 5 runs (48 atoms): 316 to 506 s each on 16 vCPUs (AMD EPYC, Intel Xeon).", "RPBE, BEEF-vdW and r²SCAN+rVV10 single points on a slab in VASP, 5 runs (48 atoms): 1,173 to 1,828 s each on 16 vCPUs (AMD EPYC, Intel Xeon).", "rev-vdW-DF2 test for spin in VASP, 5 runs (48 atoms): 551 to 761 s each on 16 vCPUs (AMD EPYC, Intel Xeon)."]}